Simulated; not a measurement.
{"formula": "C8H8Cl2Pt", "space_group": "P2_1/c", "property": "orbital make-up of the electronic states", "method": {"name": "r²SCAN+rVV10, with Löwdin's projections of the states", "program": "our DFT code", "known_error": "In our tests on 61 crystals, our DFT code and VASP agreed within 0.05 eV on a centre and 1 point on a share nine times in ten, but another choice of orbitals often changes a share by 10 to 60% of itself, and typically moves a centre by 0.1 eV, or by 0.3 for an early metal's d and 0.7 for a metal's p."}, "notes": ["Our DFT code projects the states on free atoms' orbitals, made orthogonal by Löwdin's method, and our own script averages over energy, so counts and shares are approximate.", "A shell's centre is the mean energy of the middle 80% of its filled states, over all its element's atoms, and its marks are the means around their 10% and 90% points. Its count includes its share of the bonds, so a formally empty shell has one too.", "Energies are from the valence-band top, and states are counted down to −12 eV, or −17 for C 2p and Cl 3p. A shell may have gaps between its marks, so its centre is a mean and needn't be a level. Weight in a distant band can pull a mark far out, and the centre too.", "The shares of the highest filled and the lowest empty state are means over any states that are degenerate with them. Those within 0.3 eV can differ, since a flatter band nearby can outweigh that state.", "The rest of the states lies in shells that aren't named, such as most elements' outer s, or in no orbital, as between the atoms. Most metals' empty p shells aren't projected on, so their neighbours' counts and shares take in part of that weight.", "These states are calculated without spin–orbit coupling, which would split Pt 5d.", "The remaining notes are on the crystal's structure and ground state.", "In a crystal of molecules, the gap in r²SCAN+rVV10 was typically 35 to 45% narrower than by G₀W₀ in our tests."], "values": {"filled_shells": {"Pt 5d": {"electrons_per_atom": 8.3, "centre_eV": -2.68, "lower_mark_eV": -5.5, "upper_mark_eV": -0.8}, "C 2p": {"electrons_per_atom": 3.1, "centre_eV": null, "lower_mark_eV": null, "upper_mark_eV": -1.0}, "H 1s": {"electrons_per_atom": 0.7, "centre_eV": -5.77, "lower_mark_eV": -9.7, "upper_mark_eV": -2.6}, "Cl 3p": {"electrons_per_atom": 5.5, "centre_eV": -1.82, "lower_mark_eV": -4.0, "upper_mark_eV": -0.7}}, "shares_within_0.3_eV_of_the_valence_band_top_percent": {"C 2p": 72, "Cl 3p": 16, "Pt 5d": 7, "H 1s": 4, "the rest": 2}, "shares_within_0.3_eV_of_the_conduction_band_bottom_percent": {"Pt 5d": 38, "C 2p": 30, "Cl 3p": 22, "H 1s": 1, "the rest": 8}, "shares_of_the_highest_filled_state_percent": {"C 2p": 67, "Cl 3p": 18, "Pt 5d": 10, "H 1s": 4, "the rest": 2}, "shares_of_the_lowest_empty_state_percent": {"Pt 5d": 40, "C 2p": 29, "Cl 3p": 21, "H 1s": 2, "the rest": 8}}, "structure": {"cell": {"a": 7.772, "b": 9.515, "c": 12.706, "beta": 118.35}, "sites": [["Pt", "4e", 0.0619, 0.2014, 0.158], ["C", "4e", 0.0695, 0.5029, 0.3404], ["C", "4e", 0.0999, 0.5985, 0.2656], ["C", "4e", 0.1833, 0.7098, 0.5185], ["C", "4e", 0.2133, 0.6931, 0.9445], ["C", "4e", 0.2234, 0.0282, 0.9635], ["C", "4e", 0.2776, 0.57, 0.5479], ["C", "4e", 0.286, 0.6755, 0.3056], ["C", "4e", 0.3378, 0.7252, 0.8889], ["H", "4e", 0.0492, 0.5725, 0.7028], ["H", "4e", 0.0033, 0.5905, 0.1698], ["H", "4e", 0.1313, 0.7477, 0.0776], ["H", "4e", 0.1843, 0.5831, 0.9532], ["H", "4e", 0.2881, 0.1325, 0.9812], ["H", "4e", 0.3754, 0.6505, 0.2632], ["H", "4e", 0.3892, 0.5521, 0.6397], ["H", "4e", 0.47, 0.6639, 0.9171], ["Cl", "4e", 0.2231, 0.1247, 0.611], ["Cl", "4e", 0.3529, 0.1371, 0.322]], "relaxed_in": "r²SCAN+rVV10", "starting_structure": "a measured one from the Crystallography Open Database"}, "ground_state": {"method": "r²SCAN+rVV10", "program": "our DFT code", "energy_above_hull_meV_per_atom": 180, "magnetic_order": "none"}, "notes_on_the_results": {"notes": ["Part of C 2p lies far down, among the s bands, which pull its lower mark down to −10.8 eV, and can pull its centre too, which comes out at −5.13 eV, so neither is given as a value."]}, "run_times": {"this_property": ["Our DFT code, r²SCAN+rVV10 single point with density of states (76 atoms, 36 k-points, 240-point k-mesh for the density of states): 95 s on 16 vCPUs (AMD EPYC)."]}}